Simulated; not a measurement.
{"film": "amorphous In–Ga–Zn oxide (In:Ga:Zn = 1:4:1)", "defect": "an oxygen vacancy", "method": "Plane-wave PAW DFT in VASP 6.6.1, with the potentials In_d, Ga_d_GW, Zn, O and H, at 450 eV, in a periodic amorphous cell of about 72 metal atoms, made self-consistent at the one k-point (¼, ¼, ¼). Each run begins with a rough one in PBEsol, which in a charged cell gives a BRMIX warning, as it starts from neutral atoms. Every run is a single point at a structure that r²SCAN relaxed in our DFT code, in a cell that a learned potential had quenched. A defect's structure is a minimum from a search about one site. It needn't be the lowest there, nor its charge the stable one. The cell has one defect for about 100 O, and a uniform background cancels any charge. Its O are matched to the perfect film's by the least movement, which also names any vacant site, and a distance from the defect is from the nearest of that site and its H. The O K edge is the absorption of X-rays by one O's 1s electron, in the dipole approximation, as the mean of three polarisations. The cell is made self-consistent, without spin, with a whole 1s electron or half of one taken from that O and from the cell, in the meta-GGA r²SCAN or LAK. With that density held, the empty levels are found at four special k-points. A line's energy is its level, plus the cost in total energy of the whole hole in the same functional, plus one constant for each method, which puts crystalline ZnO's highest peak at 537.6 eV, the median of seven published spectra, which span 1.1 eV. Lines are Gaussians, 1 eV wide at half height, and there are no vibrations or excitations of a second electron. Everything is for 528 to 548 eV. The edge is where the cross-section first reaches 0.25 Mb, the mean energy is weighted by it, and a peak is a maximum that stands out by 3% of the highest. An initial-state shift is the depth of r²SCAN's 1s level with no hole, less the mean in the perfect cell. For that, the levels of the half of the atoms that lie furthest from the defect are aligned with the perfect cell's. The O is the hydroxyl's, or at a vacancy the one within 4 Å whose level the vacancy changes most, up or down. It's compared with the O at the same site of the perfect film. A film's spectrum would be the mean over all its O. In, Ga and Zn count as bonded to O within 2.65, 2.35 and 2.5 Å, and to H within 2.45, 2.2 and 2.25, and H to O within 1.3.", "film's_making": "The film is modelled by 8 cubic, periodic and stoichiometric cells of 174 atoms, with no surface and no hydrogen of their own. A learned potential cooled each from a melt, at 10 K/ps from 1,900 to 700 K, at no pressure. r²SCAN relaxed the cells to zero pressure, though a cube keeps a shear stress of about 1 GPa, and aged them: it put a vacancy (neutral, and +2) or a proton at each O, or a hydride beside each metal atom, relaxed, undid that and relaxed again, and kept any form that was over 0.04 eV lower with no O–O or metal–metal bond. A wider search can still find lower ones. A sputtered or ALD film isn't made so, and its structure may differ.", "known_errors": "At three sites in r²SCAN with a whole hole, a 3×3×3 mesh in place of the four k-points changed the cross-section by 1% on average, and moved the edge and peaks by at most 0.1 eV, though a faint peak can come or go. No larger cell was tried, and no second code has repeated a spectrum.", "lab_check": "Six measured peaks of crystalline β-Ga₂O₃, In₂O₃ and Mg(OH)₂ were compared with our nearest ones. On the scale that we had fixed beforehand, from the highest peaks of ZnO and MgO, r²SCAN's with a whole hole were 1.0 eV off on average, or 30% of the peaks' spacing, which misses our bar of 15%. That matched different peaks of MgO, so after seeing the spectra we set the scale here on ZnO alone. On it the miss is 0.5 eV (15%) with a whole hole in either functional, which is no fresh test. Half a hole does as well on the oxides, but gives no separate first peak in the hydroxide. The heights weren't checked, and we found no measured spectrum of a film like these or of a defect.", "series": "O K edges: oxygen vacancies in amorphous In–Ga–Zn oxide (In:Ga:Zn = 1:4:1)", "cell": {"name": "cell 1, site 108", "atoms_with_no_defect": "In12 Ga48 Zn12 O102", "side_Å": 12.91, "film's_density_g/cm³": 5.53}, "charge": "0", "metals_about_the_vacant_site_in_the_perfect_film": "InGa2", "atoms_within_4_Å_of_the_defect_or_described_below,_by_their_numbers_in_this_cell,_xyz_in_Å": "the vacant site: 0.00 0.00 0.00; Ga 34: -0.63 -0.71 -1.25; Ga 24: 1.18 1.10 -0.61; In 5: 1.11 -1.28 1.08; O 128: -0.46 2.51 -0.63; O 158: 2.67 -0.19 -0.61; O 171: -1.95 0.32 -1.96; O 107: -1.27 -2.41 -0.79; O 106: 0.74 -1.01 -2.55; Ga 30: -2.17 1.81 -0.89; O 121: 1.98 2.12 0.79; O 75: -0.47 -2.17 2.03; Ga 38: 2.32 -1.62 -1.73; O 83: 1.53 1.93 -2.23; O 126: 1.91 -0.17 2.76; O 100: -2.99 1.35 0.79; O 156: 1.60 -2.97 -0.59; Ga 56: -1.87 -2.76 0.94; Zn 69: 0.20 3.68 0.73; O 137: -1.35 0.64 3.47; Ga 43: 2.92 1.24 2.16; O 123: -3.06 -1.62 1.81; Ga 47: -2.40 1.80 2.57", "O": "atom 171", "is": "the most changed O within 4 Å", "neighbours_(and_how_many_O_each_metal_has)": "Ga at 1.82 Å (3 O), Ga at 1.84 Å (4 O)", "from_the_defect_Å": 2.78, "in_the_perfect_film": "Ga at 1.80 Å (4 O), Ga at 1.86 Å (4 O), In at 2.50 Å (6 O)", "moved_from_there_Å": 0.17, "initial-state_shift_in_r²SCAN_eV": -0.24, "of_which_the_change_from_the_perfect_film_eV": -0.21, "absorption_in_the_perfect_film": {"cross-section_in_Mb_at_every_0.5_eV_from_528_eV": {"r²SCAN, whole hole": "0.00 0.00 0.00 0.00 0.00 0.00 0.03 0.10 0.22 0.46 0.77 0.97 1.07 0.87 0.73 0.75 0.83 0.96 1.04 0.99 0.88 0.72 0.55 0.50 0.49 0.44 0.41 0.41 0.45 0.44 0.36 0.30 0.28 0.26 0.26 0.30 0.35 0.34 0.31 0.29 0.30", "r²SCAN, half a hole": "0.00 0.00 0.00 0.00 0.00 0.01 0.04 0.10 0.21 0.38 0.55 0.81 0.92 0.84 0.83 0.82 0.86 1.05 1.25 1.29 1.17 0.94 0.80 0.74 0.65 0.61 0.57 0.58 0.60 0.54 0.43 0.37 0.35 0.32 0.34 0.38 0.38 0.35 0.32 0.32 0.33", "LAK, whole hole": "0.00 0.00 0.00 0.00 0.00 0.01 0.04 0.12 0.23 0.47 0.75 0.94 1.03 0.84 0.73 0.77 0.83 0.93 0.98 0.91 0.83 0.69 0.54 0.51 0.50 0.43 0.39 0.39 0.43 0.43 0.36 0.31 0.28 0.27 0.26 0.30 0.35 0.33 0.30 0.28 0.28"}, "peaks_in_eV_(and_Mb)": {"r²SCAN, whole hole": "533.9 (1.07), 537.0 (1.04), 542.2 (0.46), 546.1 (0.35)", "r²SCAN, half a hole": "533.9 (0.92), 537.3 (1.30), 545.7 (0.39)", "LAK, whole hole": "533.9 (1.04), 536.9 (0.98), 542.2 (0.44), 546.1 (0.35)"}, "edge_eV": {"r²SCAN, whole hole": 532.09, "r²SCAN, half a hole": 532.11, "LAK, whole hole": 532.05}, "mean_energy_eV": {"r²SCAN, whole hole": 538.27, "r²SCAN, half a hole": 538.67, "LAK, whole hole": 538.26}}, "absorption_with_the_defect": {"cross-section_in_Mb_at_every_0.5_eV_from_528_eV": {"r²SCAN, whole hole": "0.00 0.00 0.00 0.00 0.00 0.01 0.10 0.36 0.60 0.64 0.60 0.58 0.50 0.53 0.74 0.86 0.84 0.96 1.05 1.04 0.88 0.63 0.51 0.51 0.48 0.46 0.48 0.51 0.48 0.41 0.34 0.31 0.31 0.30 0.32 0.37 0.38 0.34 0.31 0.29 0.30", "r²SCAN, half a hole": "0.00 0.00 0.00 0.00 0.01 0.04 0.17 0.45 0.63 0.63 0.61 0.52 0.46 0.57 0.73 0.76 0.86 1.05 1.22 1.27 1.09 0.86 0.75 0.68 0.62 0.63 0.68 0.66 0.59 0.48 0.40 0.39 0.38 0.39 0.42 0.44 0.41 0.36 0.33 0.32 0.33", "LAK, whole hole": "0.00 0.00 0.00 0.00 0.00 0.01 0.11 0.37 0.59 0.62 0.57 0.56 0.49 0.55 0.77 0.87 0.84 0.92 0.98 0.99 0.86 0.62 0.50 0.51 0.47 0.44 0.46 0.48 0.45 0.40 0.34 0.30 0.30 0.30 0.32 0.38 0.38 0.33 0.30 0.28 0.29"}, "peaks_in_eV_(and_Mb)": {"r²SCAN, whole hole": "532.3 (0.64), 537.2 (1.06), 541.4 (0.51), 545.8 (0.39)", "r²SCAN, half a hole": "532.2 (0.64), 537.4 (1.28), 541.1 (0.68), 545.3 (0.44)", "LAK, whole hole": "532.3 (0.62), 535.4 (0.87), 537.4 (1.00), 541.5 (0.48), 545.7 (0.38)"}, "edge_eV": {"r²SCAN, whole hole": 531.32, "r²SCAN, half a hole": 531.16, "LAK, whole hole": 531.3}, "mean_energy_eV": {"r²SCAN, whole hole": 538.41, "r²SCAN, half a hole": 538.63, "LAK, whole hole": 538.38}}, "change_from_the_perfect_film_eV": {"edge": {"r²SCAN, whole hole": -0.77, "r²SCAN, half a hole": -0.95, "LAK, whole hole": -0.76}, "mean energy": {"r²SCAN, whole hole": 0.14, "r²SCAN, half a hole": -0.04, "LAK, whole hole": 0.12}}, "run_times": ["r²SCAN ground state, with core levels and field gradients, in VASP, 2 runs (173 to 174 atoms): 453 to 916 s each on 16 vCPUs (AMD EPYC).", "r²SCAN single point with a core hole, and its absorption at that density, in VASP, 2 runs (173 to 174 atoms): 2,534 to 3,101 s each on 16 vCPUs (AMD EPYC, Intel Xeon).", "r²SCAN single point with half a core hole, and its absorption at that density, in VASP, 2 runs (173 to 174 atoms): 1,687 to 4,957 s each on 16 vCPUs (AMD EPYC, Intel Xeon).", "LAK single point with a core hole, and its absorption at that density, in VASP, 2 runs (173 to 174 atoms): 2,833 to 2,972 s each on 16 vCPUs (AMD EPYC, Intel Xeon).", "LAK ground state, with core levels and field gradients, in VASP, 2 runs (173 to 174 atoms): 513 to 973 s each on 16 vCPUs (AMD EPYC, Intel Xeon)."]}